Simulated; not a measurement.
{"formula": "MnH2Cl2", "space_group": "C2/m", "property": "band gap", "method": {"name": "HSE06, without phonons or spin–orbit coupling", "program": "dft"}, "notes": ["The least direct gap is taken within one spin.", "Excitations within a partly filled d shell can absorb light far below this gap.", "Coordinates of k are in the reciprocal axes of the conventional cell.", "The remaining notes are on the crystal's structure and ground state.", "r²SCAN+U+rVV10 can choose the wrong magnetic order, or give one to a crystal that really has none."], "caution": "The crystal's structure or ground state is in some doubt; see the notes after the results.", "structure": {"cell": {"a": 6.384, "b": 3.688, "c": 8.172, "beta": 90.67}, "sites": [["Mn", "2a", 0, 0, 0], ["H", "4i", 0.0561, 0, 0.513], ["Cl", "4i", 0.3309, 0, 0.8294]], "relaxed_in": "r²SCAN+U+rVV10 (U = 1.7 eV on Mn)", "starting_structure": "a calculated one from the Alexandria database"}, "values": {"band_gap_eV": 4.63, "gap_type": "between opposite spins", "valence_top_at": "zone-boundary point k = (0, 0, 0.5)", "conduction_bottom_at": "zone-boundary point k = (1, 0, −0.5)", "least_direct_gap_eV": 5.74, "least_direct_gap_at": "zone-boundary point k = (0, 0, 0.5)", "sizes_of_the_largest_moments_within_atomic_spheres_μB": {"Mn": 4.51}}, "ground_state": {"method": "r²SCAN+U+rVV10", "program": "dft", "energy_above_hull_meV_per_atom": 8, "band_gap_eV": 3.89, "magnetic_order": "ferromagnetic", "kind_of_order_is_decided_in_this_method": false}, "notes_on_the_results": {"notes": ["The valence top is in the majority spin, and the conduction bottom in the other.", "The remaining notes are on the crystal's structure and ground state.", "The magnetic order is undecided, since the lowest states are too close to rank with confidence."], "on_the_method": {"known_error": "We have no test on such salts of divalent manganese, and in our tests on ten ionic halides without moments, to which it gave 4 to 6 eV, HSE06 was 1.1 to 2.6 eV narrower than the measured band gap."}}, "run_times": {"this_property": ["HSE06 single point with band energies (5 atoms, 50 k-points, bands at 4 k-points, spin-polarised): 10 s on 16 vCPUs (AMD EPYC)."]}}